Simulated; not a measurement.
{"material": "amorphous SiO₂/largely crystalline HfO₂ with an oxide layer of 50% Gd and 50% Y", "family": "dipole layers between amorphous silica and largely crystalline hafnia", "design": {"dopant": "Y", "codopant": "Gd", "share": 50}, "added_cations_1e14_per_cm2": {"Gd": 3.63, "Y": 3.63}, "method": "Learned potentials made this structure. NEP89 quenched the two films, and PET-MAD relaxed them, and then, with every mass set to 25 u, melted the middle of the stack at 5000 K, held it at 3200 K for 4.5 ps, cooled it to 1400 K in 9 ps and then to 100 K, and relaxed it. r²SCAN in VASP at 420 eV (PAW, Γ point, dipole correction) then relaxed it for up to 12 steps, towards 0.12 eV/Å. Atoms tagged 0 stayed where the potentials put them, and those tagged 2 moved as one body. A threshold shift is the vacuum step of a blank, which is the same stack with a layer of HfO₂, less this stack's. The learned potential is poor for open 4f shells, so it melted Y in place of Gd, and only the DFT relaxation tells the two apart. There Gd is trivalent, with its 4f electrons held in the core, so their levels are left out of the gap. Our DFT code has no PAW file of Eu, Gd or Yb with 4f in the core, so VASP calculated these cells. The undoped ones are our DFT code's.", "check_against_measurements": "This method missed its check: for six elements, differences between mean shifts were 0.32 V off, where 0.25 was allowed and predicting no change gives 0.44. That supports a large change's direction, and not its size. The other quantities are unchecked. Measured with Gd alone, in other stacks: about −0.35 V from a cap of unknown dose, though +0.11 V without the gate's silicon overlayer (Caraveo-Frescas et al., Applied Physics Letters, 2012). Measured with Y alone, in other stacks: −0.14 V for 0.1 nm of its oxide, and −0.22 V for 0.7 nm (Zheng et al., IEEE Transactions on Electron Devices, 2022).", "limits": "There is no silicon channel, gate metal or fixed charge, and the layer was put at the interface by hand. The potentials have no explicit long-range electrostatics. PET-MAD's energies favour large dipoles more than r²SCAN's do, so it probably exaggerates differences between layers. The slab's free faces can set its gap. The melt's height is fixed by an assumed volume for each oxide, which the added thickness mostly repeats.", "note": "This is one small glass. Its step scatters from glass to glass by 0.6 to 1.2 V, depending on the layer, so only the mean of many is a prediction. A state's shares are of its weight inside VASP's PAW spheres, and another division would give other shares.", "zero_of_the_shifts": "The blank only adds HfO₂ to HfO₂, which should shift nothing, yet its vacuum step lies 0.26 ± 0.05 V from that of the stack with no layer, for an unknown cause. So the zero of these shifts is unsure by about that much, and those from the blank were mostly more negative than the measured ones.", "threshold_shift_of_all_cells_V": {"mean": -0.5, "standard_error": 0.072, "cells": 128, "mean_from_the_stack_with_no_layer": -0.236}, "r2SCAN": {"vacuum_step_hafnia_less_silica_eV": 0.05, "slab_gap_eV": 4.113, "highest_filled_state_shares": {"O": 0.92, "Si": 0.0, "Hf": 0.08, "Gd": 0.0, "Y": 0.0}, "lowest_empty_state_shares": {"O": 0.24, "Si": 0.07, "Hf": 0.38, "Gd": 0.17, "Y": 0.14}, "threshold_shift_V": -0.504, "largest_force_left_eV_per_angstrom": 0.179, "dopants": {"Gd": {"effective_coordination_number": 5.8, "oxygen_bond_angstrom": 2.333, "share_of_its_oxygens_on_Si": 0.45, "share_of_its_oxygens_on_Hf": 0.5}, "Y": {"effective_coordination_number": 5.43, "oxygen_bond_angstrom": 2.314, "share_of_its_oxygens_on_Si": 0.43, "share_of_its_oxygens_on_Hf": 0.52}}, "Si_O_Si_bridges": 43, "oxygens_on_one_Si": 11, "O_O_bonds": 0}, "structure_from_the_learned_potentials": {"cell_angstrom": [10.5, 10.5, 29.0], "elements": "O O Si Si Si O O O Si O O Si O O Si O Si O Si Si O O O O O Si O Si O O O O Si O Si Si O O Si O O O O Si O O O O O O Si O O Si O O O O O O Si O Si O Si Si O O O Si Si O O O O O O O Hf O O Hf O Hf O Hf Hf O Hf O Hf Hf O O Hf O O O Hf O O O O O O Hf O O Hf O O Hf O O Hf O Hf O Hf O Hf Hf Hf O Hf O Hf O O O Hf O O O O O O O O O Hf O O Hf O O Gd Gd O O Y O Gd O Y O Gd O Y O O O Y O", "tags": "11100011100110011011101000011110000000100010011110101111001111101011100022111121112122111221121122212221122111211111211112212211121212112211111211111111111111111111", "positions_angstrom": [[6.435, 9.475, 10.584], [9.845, 0.311, 10.785], [1.059, 5.923, 11.248], [5.177, 0.056, 6.835], [10.236, 8.836, 7.22], [8.065, 0.122, 8.534], [2.679, 2.685, 13.185], [3.377, 0.322, 10.213], [6.83, 2.311, 11.679], [1.141, 4.42, 7.614], [4.697, 5.555, 5.654], [1.704, 2.931, 11.92], [7.149, 3.842, 12.121], [2.021, 5.082, 5.249], [1.091, 3.98, 6.048], [2.866, 10.125, 12.78], [5.433, 8.196, 11.209], [6.965, 6.523, 6.797], [10.309, 9.323, 10.378], [4.647, 4.032, 9.189], [1.364, 6.285, 9.659], [5.476, 10.496, 8.398], [8.24, 6.719, 9.26], [4.266, 1.364, 6.436], [8.49, 2.088, 6.805], [3.159, 6.142, 5.78], [2.283, 10.496, 5.464], [6.689, 0.19, 9.445], [1.794, 4.562, 11.812], [1.98, 2.396, 10.405], [5.421, 4.214, 10.586], [9.384, 10.019, 6.425], [2.674, 8.983, 5.978], [4.204, 9.258, 6.555], [2.622, 1.268, 6.448], [8.585, 3.684, 6.461], [8.774, 4.814, 7.642], [2.877, 6.382, 7.367], [2.923, 1.595, 9.361], [6.706, 0.15, 6.228], [2.934, 7.616, 5.096], [1.292, 8.655, 6.809], [3.877, 8.498, 10.939], [8.154, 0.487, 6.956], [1.854, 2.555, 5.869], [9.354, 8.202, 11.113], [3.212, 4.719, 9.264], [1.512, 4.757, 15.581], [9.473, 5.084, 14.588], [9.471, 7.399, 7.028], [10.437, 4.277, 15.704], [7.084, 4.106, 5.87], [7.594, 6.19, 11.814], [9.802, 1.093, 12.207], [5.65, 1.582, 12.482], [5.541, 6.685, 10.691], [10.009, 3.853, 5.615], [5.543, 4.683, 8.018], [1.334, 9.173, 10.945], [9.966, 5.664, 11.156], [8.758, 6.68, 10.806], [1.802, 10.296, 15.444], [2.861, 9.703, 11.219], [2.164, 1.002, 8.008], [6.104, 5.362, 11.607], [2.068, 5.464, 8.43], [0.183, 2.447, 12.225], [4.235, 2.468, 8.975], [6.787, 1.652, 10.163], [8.352, 6.4, 7.66], [6.032, 5.204, 6.544], [10.206, 9.215, 8.801], [9.31, 3.262, 22.26], [1.804, 10.123, 21.641], [6.349, 2.722, 15.23], [7.868, 0.342, 14.748], [10.435, 8.321, 15.41], [1.521, 6.873, 12.468], [3.246, 8.523, 22.089], [6.865, 6.869, 18.9], [7.46, 4.455, 20.17], [8.607, 1.393, 18.607], [9.888, 8.606, 23.904], [5.693, 3.584, 20.706], [1.834, 1.528, 23.566], [3.015, 1.486, 21.903], [5.64, 3.509, 16.949], [4.84, 5.561, 21.005], [9.134, 6.847, 15.781], [4.064, 3.305, 22.055], [8.621, 1.343, 22.055], [0.679, 0.039, 19.888], [1.927, 1.751, 20.138], [6.745, 4.679, 22.8], [5.86, 10.387, 20.939], [2.44, 10.362, 18.526], [9.7, 6.956, 22.018], [7.147, 7.669, 23.831], [5.872, 6.543, 22.879], [6.157, 9.066, 16.698], [9.815, 10.098, 21.764], [1.439, 3.478, 21.766], [1.915, 8.574, 23.719], [6.827, 1.94, 21.199], [3.2, 7.374, 14.705], [0.561, 6.849, 23.479], [1.658, 6.738, 21.781], [9.85, 1.623, 20.355], [5.011, 7.172, 19.666], [2.201, 5.022, 19.806], [1.827, 4.953, 23.789], [3.371, 1.652, 18.514], [7.167, 4.77, 16.976], [8.237, 10.437, 17.149], [8.354, 5.318, 18.522], [10.149, 2.702, 15.649], [8.654, 5.166, 22.02], [4.51, 1.303, 20.181], [0.659, 3.454, 19.675], [4.345, 1.555, 16.714], [1.096, 6.819, 19.8], [2.958, 5.099, 22.08], [0.446, 3.311, 23.46], [3.057, 7.875, 20.183], [8.317, 8.466, 22.426], [9.83, 1.346, 23.747], [6.476, 0.605, 16.139], [10.066, 5.376, 19.984], [7.808, 10.292, 19.726], [7.314, 10.259, 22.423], [2.78, 5.103, 17.536], [9.851, 5.137, 23.8], [9.394, 3.316, 18.586], [5.331, 8.314, 21.642], [7.414, 6.874, 21.473], [4.115, 4.57, 16.004], [3.876, 6.689, 23.141], [4.242, 10.447, 22.327], [10.44, 0.55, 18.01], [0.388, 8.638, 19.32], [7.362, 8.8, 18.27], [4.71, 3.514, 18.833], [1.97, 3.196, 18.054], [0.622, 10.196, 23.353], [5.215, 10.267, 14.648], [5.575, 9.166, 19.302], [1.438, 8.687, 13.754], [3.422, 1.034, 14.496], [10.279, 0.074, 13.365], [6.821, 1.945, 17.783], [3.044, 5.285, 13.973], [9.88, 5.228, 16.957], [7.249, 4.574, 14.281], [5.332, 5.395, 13.102], [1.447, 8.916, 17.235], [4.235, 6.323, 18.082], [9.941, 0.551, 15.568], [1.604, 6.757, 17.814], [5.332, 7.93, 14.936], [8.214, 1.522, 12.294], [8.828, 7.41, 17.654], [7.318, 6.808, 14.977], [6.751, 10.334, 13.016], [5.81, 8.356, 12.778]]}, "structure_after_r2SCAN": {"cell_angstrom": [10.5, 10.5, 29.0], "elements": "O O Si Si Si O O O Si O O Si O O Si O Si O Si Si O O O O O Si O Si O O O O Si O Si Si O O Si O O O O Si O O O O O O Si O O Si O O O O O O Si O Si O Si Si O O O Si Si O O O O O O O Hf O O Hf O Hf O Hf Hf O Hf O Hf Hf O O Hf O O O Hf O O O O O O Hf O O Hf O O Hf O O Hf O Hf O Hf O Hf Hf Hf O Hf O Hf O O O Hf O O O O O O O O O Hf O O Hf O O Gd Gd O O Y O Gd O Y O Gd O Y O O O Y O", "tags": "11100011100110011011101000011110000000100010011110101111001111101011100022111121112122111221121122212221122111211111211112212211121212112211111211111111111111111111", "positions_angstrom": [[6.424, 9.394, 10.502], [9.755, 0.295, 10.767], [1.022, 5.895, 11.203], [5.177, 0.056, 6.835], [10.236, 8.836, 7.22], [8.065, 0.122, 8.534], [2.625, 2.678, 13.111], [3.369, 0.302, 10.192], [6.769, 2.256, 11.684], [1.141, 4.42, 7.614], [4.697, 5.555, 5.654], [1.628, 2.886, 11.862], [7.068, 3.791, 12.128], [2.021, 5.082, 5.249], [1.091, 3.98, 6.048], [2.887, 9.974, 12.684], [5.375, 8.111, 11.058], [6.965, 6.523, 6.797], [10.254, 9.318, 10.376], [4.636, 4.021, 9.181], [1.34, 6.286, 9.628], [5.476, 10.496, 8.398], [8.21, 6.74, 9.243], [4.266, 1.364, 6.436], [8.49, 2.088, 6.805], [3.159, 6.142, 5.78], [2.283, 10.496, 5.464], [6.69, 0.165, 9.436], [1.698, 4.507, 11.736], [1.928, 2.358, 10.356], [5.383, 4.149, 10.59], [9.384, 10.019, 6.425], [2.674, 8.983, 5.978], [4.204, 9.258, 6.555], [2.622, 1.268, 6.448], [8.585, 3.684, 6.461], [8.774, 4.814, 7.642], [2.877, 6.382, 7.367], [2.919, 1.58, 9.356], [6.706, 0.15, 6.228], [2.934, 7.616, 5.096], [1.292, 8.655, 6.809], [3.835, 8.424, 10.7], [8.154, 0.487, 6.956], [1.854, 2.555, 5.869], [9.31, 8.191, 11.121], [3.204, 4.715, 9.263], [1.318, 4.567, 15.464], [9.365, 4.962, 14.424], [9.471, 7.399, 7.028], [10.248, 4.063, 15.529], [7.084, 4.106, 5.87], [7.541, 6.154, 11.773], [9.725, 1.056, 12.208], [5.563, 1.481, 12.396], [5.509, 6.586, 10.594], [10.009, 3.853, 5.615], [5.543, 4.683, 8.018], [1.286, 9.146, 10.908], [9.926, 5.666, 11.109], [8.707, 6.672, 10.794], [1.795, 10.115, 15.324], [2.843, 9.619, 11.119], [2.164, 1.002, 8.008], [6.061, 5.311, 11.605], [2.068, 5.464, 8.43], [0.12, 2.396, 12.183], [4.216, 2.462, 8.944], [6.793, 1.618, 10.156], [8.352, 6.4, 7.66], [6.032, 5.204, 6.544], [10.206, 9.215, 8.801], [8.92, 2.991, 21.979], [1.414, 9.852, 21.36], [6.073, 2.391, 15.072], [7.796, 0.072, 14.66], [10.406, 8.167, 15.406], [1.556, 6.806, 12.414], [2.856, 8.252, 21.809], [6.462, 6.576, 18.594], [7.057, 4.212, 19.908], [8.251, 1.146, 18.511], [9.498, 8.335, 23.624], [5.325, 3.344, 20.484], [1.444, 1.257, 23.285], [2.625, 1.215, 21.622], [5.329, 3.176, 16.76], [4.465, 5.31, 20.731], [9.104, 6.684, 15.715], [3.674, 3.034, 21.775], [8.231, 1.072, 21.775], [0.4, -0.271, 19.543], [1.582, 1.483, 19.874], [6.355, 4.408, 22.52], [5.482, 10.124, 20.692], [2.149, 10.103, 18.259], [9.31, 6.685, 21.738], [6.757, 7.398, 23.55], [5.482, 6.272, 22.599], [5.913, 8.844, 16.536], [9.425, 9.826, 21.484], [1.049, 3.207, 21.486], [1.525, 8.303, 23.439], [6.494, 1.68, 20.852], [3.021, 7.287, 14.86], [0.171, 6.578, 23.199], [1.268, 6.467, 21.5], [9.532, 1.364, 20.172], [4.665, 6.942, 19.421], [1.856, 4.769, 19.572], [1.437, 4.682, 23.508], [3.006, 1.423, 18.292], [6.852, 4.457, 16.733], [8.018, 10.156, 17.075], [8.01, 5.045, 18.293], [9.952, 2.498, 15.417], [8.264, 4.895, 21.74], [4.166, 1.084, 19.924], [0.271, 3.144, 19.426], [4.077, 1.338, 16.576], [0.683, 6.542, 19.53], [2.568, 4.828, 21.8], [0.056, 3.04, 23.18], [2.68, 7.626, 19.909], [7.927, 8.195, 22.145], [9.44, 1.075, 23.467], [6.354, 0.346, 15.986], [9.685, 5.078, 19.764], [7.474, 9.966, 19.566], [6.924, 9.988, 22.143], [2.533, 4.825, 17.412], [9.461, 4.866, 23.52], [8.982, 3.062, 18.395], [4.941, 8.043, 21.362], [7.01, 6.621, 21.184], [3.878, 4.321, 15.85], [3.486, 6.418, 22.86], [3.852, 10.176, 22.047], [10.138, 0.588, 17.885], [0.149, 8.371, 18.956], [7.082, 8.508, 18.107], [4.297, 3.374, 18.579], [1.622, 2.938, 17.822], [0.232, 9.925, 23.073], [5.146, 10.08, 14.488], [5.252, 8.901, 19.062], [1.27, 8.676, 13.62], [3.406, 0.942, 14.36], [10.235, -0.018, 13.296], [6.51, 1.674, 17.629], [2.874, 5.15, 13.935], [9.589, 4.931, 16.795], [7.13, 4.42, 14.344], [5.258, 5.395, 13.088], [1.924, 8.355, 16.913], [3.779, 6.389, 17.733], [9.879, 0.284, 15.605], [1.202, 6.349, 17.578], [5.234, 7.724, 14.767], [8.145, 1.486, 12.335], [8.558, 7.095, 17.564], [7.29, 6.695, 14.928], [6.677, 10.206, 12.91], [5.679, 8.26, 12.634]]}, "run_times": ["melt and quench of 2 cells with the learned potential PET-MAD, 64 runs (164 atoms): 1,919 to 4,267 s each on 4 vCPUs (AMD EPYC, Intel Xeon).", "r²SCAN relaxation in VASP, 128 runs (164 atoms): 941 to 3,904 s each on 16 vCPUs (AMD EPYC, Intel Xeon).", "HSE06 single point in VASP, 4 runs (164 atoms): 1,253 to 2,311 s each on 16 vCPUs (AMD EPYC, Intel Xeon)."]}